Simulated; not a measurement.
{"formula": "Ca4HgCl8", "space_group": "C2/m", "property": "effective masses", "method": {"name": "r²SCAN+rVV10 without spin–orbit coupling or phonons, as the bare bands' conductivity masses, averaged over each edge's carriers at 300 K", "program": "The DFT code and BoltzTraP2 26.3.1", "known_error": "In our tests against HSE06 with spin–orbit coupling, r²SCAN's mean masses were 8% off for the electrons of 12 semiconductors and 13% off for the holes of nine, which were mostly too light."}, "notes": ["A carrier's mass is the harmonic mean over directions.", "The distance to the next band is the least at one k-point, among the states within 0.1 eV of the edge.", "Spin–orbit coupling on its heavy atoms can change the masses markedly.", "Values are capped at 50 mₑ. A heavier mass is only rough, and the interpolation's noise can make it far too light.", "Coordinates of k are in the reciprocal axes of the conventional cell.", "The remaining notes are on the crystal's structure and ground state.", "The gap of a halide in r²SCAN+rVV10 is typically 25 to 35% too narrow, by our tests."], "caution": "Some of these results are doubtful; see the notes after them.", "structure": {"cell": {"a": 18.914, "b": 4.078, "c": 12.695, "beta": 129.19}, "sites": [["Ca", "4i", 0.1419, 0, 0.4563], ["Ca", "4i", 0.3395, 0, 0.1758], ["Hg", "2a", 0, 0, 0], ["Cl", "4i", 0.0412, 0, 0.749], ["Cl", "4i", 0.2834, 0, 0.9171], ["Cl", "4i", 0.3281, 0, 0.6542], ["Cl", "4i", 0.3766, 0, 0.4202]], "relaxed_in": "r²SCAN+rVV10", "starting_structure": "a calculated one from the Alexandria database"}, "values": {"electron_mass_mₑ": 1.4, "electron_masses_by_direction_mₑ": {"along b": 0.61, "at 3° from [10−1]": 3.1, "at 23° from the normal to the ab plane": 5.4}, "electron_density_of_states_mass_mₑ": 1.8, "effective_density_of_conduction_states_at_300_K_per_cm3": 6.3e+19, "conduction_bottom_at": "zone-boundary point k = (1, 0, 0)", "distance_to_the_next_conduction_band_eV": 0.06, "hole_mass_mₑ": 2.1, "hole_masses_by_direction_mₑ": {"along b": 0.7, "at 7° from the normal to the ab plane": "over 50", "at 7° from a": "over 50"}, "hole_density_of_states_mass_mₑ": 6.2, "effective_density_of_valence_states_at_300_K_per_cm3": 3.9e+20, "valence_top_at": "zone-boundary point k = (0.5, 0.5, −0.5)", "distance_to_the_next_valence_band_eV": 2.31}, "ground_state": {"method": "r²SCAN+rVV10", "program": "dft", "energy_above_hull_meV_per_atom": 53, "magnetic_order": "none"}, "notes_on_the_results": {"notes": ["Holes, whose edge lies at the zone-boundary point k = (0.5, 0.5, −0.5): 0.70 mₑ along b, 150 at 7° from the normal to the ab plane and 450 at 7° from a, with a harmonic mean of 2.09. Their density-of-states mass, with all bands and valleys, is 6.23 mₑ. At the edge's own wavevector, the next band lies 2.46 eV lower. Among the states within 0.1 eV of the edge, that vertical distance falls to about 2.31 eV.", "HSE06 puts the conduction bottom at zone-boundary point k = (0.5, 0.5, −0.5), so the electrons' masses may differ from these."]}, "run_times": {"this_property": ["r²SCAN+rVV10 single point with band energies, 5 runs (13 atoms, 24 k-points): from 12 s (bands at 50 k-points) to 28 s (bands at 320 k-points) on 16 vCPUs (Intel Xeon), summing to 1.7 min.", "r²SCAN+rVV10 single point with band energies (13 atoms, 24 k-points, bands at 1 k-point): 12 s on 4 vCPUs (Intel Xeon).", "BoltzTraP2, band interpolation and Boltzmann transport (13 atoms, 5 bands, 564 irreducible k-points): 4 s on 4 vCPUs (Intel Xeon).", "Together these used 29 vCPU-minutes."]}}